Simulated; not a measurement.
{"formula": "AgIn(SO4)2", "space_group": "C2/m", "property": "point defect", "of": {"defect": "Ag vacancy"}, "method": {"name": "HSE06 supercell at one k-point, with the atoms held where r²SCAN left them after a search in PBEsol, and corrected for its size", "program": "VASP 6.6.1, with our DFT code for the band gap and the permittivities, and pydefect 0.10.1 for the correction", "known_error": "This sort of defect wasn't checked systematically, but donors' levels deeper than 0.1 eV were 0.3 eV from measured ones on average, and anion vacancies' 0.5 eV; it binds localised holes less deeply than our study in r²SCAN, by up to 2 eV in the widest gaps."}, "notes": ["Charges from +1 to −1 were calculated, in a supercell of 96 atoms whose images lie 11.1 Å apart. There, at one mean-value k-point, away from Γ, VASP relaxed six defect structures with PBEsol, and then, with r²SCAN, the best at each charge that the defect held. A relaxation stops, often at its first step in the second functional, once it is predicted to gain under 4 meV more in the first or 8 meV in the second, and that gain is counted. One that runs out of steps may have up to 50 meV left. The size correction (after Kumagai and Oba) uses a static permittivity of 5.7 to 12.8 by axis.", "The remaining notes are on the crystal's structure and ground state.", "r²SCAN puts Cu's and Ag's filled d levels too high, so such a compound's gap is typically 0.8 to 1.5 eV too narrow, and can close."], "caution": "Some of these results are doubtful; see the notes after them.", "values": {"host_band_gap_eV": 4.31, "stable_charges": [0, -1], "further_charges_may_be_stable": true, "transition_levels": [{"charges": "0/-1", "above_valence_band_eV": null, "below_conduction_band_eV": null}]}, "structure": {"cell": {"a": 8.226, "b": 5.336, "c": 7.407, "beta": 89.82}, "sites": [["Ag", "2a", 0, 0, 0], ["In", "2c", 0, 0, 0.5], ["S", "4i", 0.359, 0, 0.2761], ["O", "4i", 0.2519, 0, 0.4375], ["O", "4i", 0.2747, 0, 0.1057], ["O", "8j", 0.0336, 0.2733, 0.711]], "relaxed_in": "r²SCAN", "starting_structure": "a calculated one, made by putting other elements into a structure from the Materials Project or the Crystallography Open Database and relaxing it with the learned potential PET-OMat"}, "ground_state": {"method": "r²SCAN", "program": "our DFT code", "energy_above_hull_meV_per_atom": 4, "magnetic_order": "none"}, "notes_on_the_results": {"notes": ["VASP then ran HSE06 on two of the defect's structures and on the perfect cell, with the atoms held. Those are the states that were stable in r²SCAN or might become so, and the hybrid hasn't tested any other charge. The valence-band top is the perfect cell's highest level, moved by r²SCAN's step from its k-point to the true top, and the gap of 4.3 eV is HSE06's by our DFT code.", "As the Fermi level rises through the gap, the defect's charge goes from 0 to −1. (0/−1) isn't settled: at a charge of 0, the study in r²SCAN, with self-interaction taken out, traps its hole, and the hybrid binds it less than that study does, and by under 0.6 eV if at all, on a structure from that study. It isn't known whether the defect can turn positive.", "Counting from the valence-band top, the study from r²SCAN's energies, in the same gap, has (0/−1) at 1.32 eV. That study's energy at a charge of 0 isn't plain r²SCAN's, whose self-interaction tends to spread a carrier. The trapped hole's energy is taken from its orbital, as calculated in the same structure without that carrier.", "At a charge of −1, its 6 nearest O (at first 2.39 to 2.60 Å away) move about 0.05 Å outwards.", "In HSE06 some of the charge is in a band at a charge of 0, so that state is left out.", "With self-interaction taken out, the study in r²SCAN traps a hole 1.32 eV from the valence-band top, at a charge of 0. Methods can differ by half an eV or more on such a carrier, even on one structure.", "These further numbers aren't settled. A state at a charge of 0 isn't counted, since some of the charge is in a band. If it is counted, then by HSE06's own states, at 0 and −1, (0/−1) lies 0.17 eV above the valence-band top. The energy of so spread a hole depends on the cell. At its one k-point, the perfect crystal's highest filled level lies 0.02 eV below the valence-band top, and the hole gains up to 0.10 eV by exchange with itself.", "No starting structure put a second hole into the first one's distortion, so a state with two may lie lower than any here, which would deepen its level or add one.", "HSE06 often makes so wide a gap too narrow, by a few tenths of an eV or, in the widest, by over 2 eV, so levels may lie further from one edge or both than is given, and one just inside the true gap may be missed."]}, "run_times": {"this_property": ["Our DFT code, r²SCAN single point (12 atoms, 63 k-points): 12 s on 4 vCPUs (Intel Xeon).", "Our DFT code, HSE06 single point with band energies (12 atoms, 63 k-points, bands at 2 k-points): 64 s on 16 vCPUs (Intel Xeon).", "Our DFT code, r²SCAN single point with band energies (12 atoms, 147 k-points, bands at 4 k-points): 20 s on 4 vCPUs (Intel Xeon).", "Our DFT code, r²SCAN DFPT Γ-point phonons, permittivity and Born charges with their ground state (12 atoms, 63 k-points, further k-points of its own for the field's response): 27 s on 16 vCPUs (AMD EPYC).", "pydefect, finite-size charge corrections, 11 runs: 2 to 3 s each on 4 vCPUs (AMD EPYC), summing to 27 s.", "Its runs, timed or not, include those on the perfect crystal, and the semilocal search for the defect's structures."]}}